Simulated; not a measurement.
{"fragment": "SiH2I", "formula": "SiH2I", "covered_by": "Ta*, 27 in the cell, or 17.7 a nm²", "face": "TaSi₂(10-12)", "about": "Part of a network of reactions for the thermal atomic layer deposition of TaSi2 on itself. The slab was cut from the crystal at rev-vdW-DF2's lattice (a = 4.800, c = 6.586 Å), and is 7.6 Å thick, with its lowest 52% of atoms held and Si outermost. In rev-vdW-DF2 it had the lowest surface energy of 24 endings of 6 low-index faces that aren't polar, each in its smallest cell, at chemical potentials midway between those of the film's equilibria with its two neighbouring solids. In rev-vdW-DF2's tests of this slab with Cl, CO and an adatom, a finer k-mesh than the energies' moved an energy of adsorption by up to 0.009 eV (0.6%), a wider cell (where the site was the same) by 0.01 eV (0.7%), and more held layers by 0.06 eV (3.8%), where the percentages are of those energies' mean size.", "method": "Plane-wave PAW DFT in our DFT code. rev-vdW-DF2 made the structures and vibrations, from starts that learned potentials proposed, and r²SCAN+rVV10, optB88-vdW and RPBE are single points on those structures. optB88-vdW is close kin to rev-vdW-DF2, so their agreement shows little. RPBE has no dispersion, so it binds large fragments too weakly, to the slab and to each other. A star marks what is adsorbed. Energies are electronic, with no zero-point energy unless they say so. PET-MAD ran with D3 dispersion. The slab is Ta27Si60, with its lowest 45 atoms held, in a cell of 1.53 nm² by 27.5 Å, with a dipole correction. Its k-mesh is 2×2 shifted for structures and 3×3 shifted for energies, which are extrapolated from a Gaussian smearing of 0.2 eV. Each energy had a search for lower electronic states. rev-vdW-DF2's also tested for a magnet, and the other methods have spin only where it found one. In a bond or a structure the slab's atoms are marked (s) and the layer's (l), and z is from the slab's highest atom under the layer alone. Atoms count as bonded within 1.22 times the sum of their covalent radii plus 0.1 Å, and hollows of different stacking aren't told apart. Wavenumbers are with the slab held still, so by the reduced mass the stretch of a bond to one of its atoms is too low, by up to about half where that atom is much the lighter. The layer is held still too, so the stretch of a heavy atom's bond to one of its light atoms can be several times too low. The layer serves as the surface. Its atoms stay near their places in the lowest arrangement found in which all touch the slab, and none of the slab's moves by over about 1.8 Å. Each energy is taken against that layer alone. Whatever the equation names is added to the whole layer. Whether such a layer would form, or last at a process's temperature, isn't tested here.", "the_layer_alone_in_rev-vdW-DF2": {"copies_by_their_bonds": {"Ta to 1 Si": 9, "Ta to 3 Si and 1 Ta": 4, "Ta to 3 Si and 2 Ta": 3, "Ta to 2 Si and 1 Ta": 3, "Ta to 4 Si and 3 Ta": 3, "Ta to 5 Si and 2 Ta": 3, "Ta to 2 Si": 2}, "contacts_of_bonding_length_between_copies": {"Ta–Ta": 88}, "it_rebuilds_the_face": "It moves atoms of the slab by up to about 1.7 Å."}, "known_errors": ["Against 9 binding energies of H, O and small molecules on Ru, Rh and Ir, derived from measurements, the mean absolute error was 0.33 eV (29% of the mean size) in rev-vdW-DF2, 0.49 (43%) in r²SCAN+rVV10, 0.33 (29%) in optB88-vdW and 0.29 (25%) in RPBE. In rev-vdW-DF2, all of them were too strong. RPBE's error is mostly that of NH₃ and two alkanes, which it binds too weakly or not at all. In rev-vdW-DF2, 7 differences between them of over 0.2 eV (0.61 on average) were 25% off, and 100% had the right sign. So rev-vdW-DF2 missed our pass mark (0.2 eV and 25%, with differences under 50% off and 85% right in sign). Trends between faces are barely tested. No measured case had a halogen, a precursor or a large ligand, or was on Mo or a compound.", "That check is of clean faces. Among spectators only two values were checked, water's binding among O on Ru and CO's barrier to burning among O on Rh (with 0.44 of a layer, against the measured 0.5), and the mean absolute error was 0.18 eV (20% of the mean size) in rev-vdW-DF2, 0.33 (37%) in r²SCAN+rVV10, 0.18 (21%) in optB88-vdW and 0.27 (30%) in RPBE. These are too few for a pass.", "A lower arrangement may exist. A fragment that is no step's reactant has seldom had such a start.", "Of 161 random states and tops on covered faces, a search twice as long from another seed found one lower by over 0.1 eV for 29 (18%), by 1.12 eV at most, and only a higher one for 25. It found one for 1 of the 2 that had none.", "In 14 random cases with no spin in the narrower cells, VASP's r²SCAN+rVV10 gave the saddles' heights over their two ends within 0.008 eV of this program's on average (1.0% of their mean size), and 0.04 eV at worst."], "search": "The learned potential PET-MAD relaxed 40 starts, and then 16 changes to the lowest. Another learned potential relaxed the lowest again, with more starts. DFT relaxed 4 of the proposed structures.", "reaction": "SiH4(g) + HI(g) → SiH2I* + 1.5 H2(g)", "its_energy_eV": {"covered": {"r²SCAN+rVV10": -3.81, "optB88-vdW": -3.29, "RPBE": -2.87, "signs": "agree"}, "clean": {"rev-vdW-DF2": -1.77, "r²SCAN+rVV10": -1.87, "optB88-vdW": -1.74, "RPBE": -0.98}}, "rise_from_the_clean_face_eV": {"rev-vdW-DF2": -1.64, "r²SCAN+rVV10": -1.95, "optB88-vdW": -1.55, "RPBE": -1.89, "range": "0.40 eV, 23% of their mean size (0.40 eV without RPBE)", "signs": "agree"}, "in_rev-vdW-DF2": {"bonded": "Si to 4 Ta; H to 2 Ta (×2)", "bonded_on_the_clean_face": "Si to 1 Si and 1 Ta; H to 1 Ta", "bonds_to_the_slab_Å": {"Si1–Ta(l)": [2.61, 2.62, 2.68, 3.02], "H2–Ta(l)": [1.95, 2.08], "H3–Ta(l)": [1.97, 2.04]}, "own_bonds_Å": {"Si1–H2": 1.86, "Si1–I4": 2.51}, "bader_charge_e": -1.24, "bader_charges_e": {"Si1": 0.28, "H2": -0.54, "H3": -0.52, "I4": -0.47}, "work_function_eV": {"the_layer_alone": 4.36, "with_it": 4.75}, "wavenumbers_cm-1": "23 28 92 191 214 333 408 629 911 992 1238 1287", "structure_Å": "Si1 0.00 0.00 3.87; H2 0.18 1.78 3.37; H3 1.91 0.12 3.59; I4 0.20 0.69 6.27; Ta(l) 1.95 1.68 2.28; Ta(l) -0.68 1.37 1.67; Ta(l) 1.57 -1.11 2.10; Ta(l) -1.07 -1.79 2.28"}, "doubts": ["Some of these results are doubtful; see the notes after them."], "notes_on_the_results": {"doubts": ["In rev-vdW-DF2 1 of 4 starts of SiH2I* didn't stay as they were. The lowest of those became SiHI* + H*, 0.43 eV below the given state, which may be short-lived."]}, "run_times": ["a search for a fragment's layers with the learned potential PET-MAD (117 atoms): 2,686 s on 16 vCPUs (AMD EPYC).", "anneals by molecular dynamics, and relaxations with a learned potential, and not DFT (114 atoms): 105 s on one shared H100.", "relaxations with a learned potential, and not DFT, 2 runs (114 to 118 atoms): 2 to 17 s each on one shared H100.", "rev-vdW-DF2 relaxation of a slab in our DFT code, 8 runs (114 to 118 atoms): 230 to 572 s each on 16 vCPUs (AMD EPYC).", "rev-vdW-DF2 single point on a slab in our DFT code, with a search for lower electronic states, 2 runs (114 atoms): 65 to 702 s each on 16 vCPUs (AMD EPYC).", "a search for a fragment's poses with the learned potential PET-MAD (118 atoms): 426 s on 16 vCPUs (Intel Xeon).", "a run of our DFT code that needed more memory, 2 runs (114 to 118 atoms): 266 to 515 s each on 16 vCPUs (AMD EPYC, Intel Xeon).", "rev-vdW-DF2 single point on a slab in our DFT code, with a search for lower electronic states, 2 runs (114 to 118 atoms): 350 to 428 s each on 32 vCPUs (AMD EPYC).", "r²SCAN+rVV10 single point on a slab in our DFT code, with a search for lower electronic states, 2 runs (114 to 118 atoms): 786 to 1,784 s each on 16 vCPUs (Intel Xeon).", "optB88-vdW single point on a slab in our DFT code, with a search for lower electronic states, 2 runs (114 to 118 atoms): 147 to 466 s each on 16 vCPUs (AMD EPYC, Intel Xeon).", "RPBE single point on a slab in our DFT code, with a search for lower electronic states, 2 runs (114 to 118 atoms): 114 to 189 s each on 16 vCPUs (AMD EPYC).", "rev-vdW-DF2 force constants of an adsorbate by finite differences in our DFT code (118 atoms): 802 s on 16 vCPUs (AMD EPYC)."]}